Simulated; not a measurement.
{"formula": "K2CaPbF6", "space_group": "P2_1/c", "property": "orbital make-up of the electronic states", "method": {"name": "r²SCAN, with Löwdin's projections of the states", "program": "our DFT code", "known_error": "In our tests on 61 crystals, our DFT code and VASP agreed within 0.05 eV on a centre and 1 point on a share nine times in ten, but another choice of orbitals often changes a share by 10 to 60% of itself, and typically moves a centre by 0.1 eV, or by 0.3 for an early metal's d and 0.7 for a metal's p."}, "notes": ["Our DFT code projects the states on free atoms' orbitals, made orthogonal by Löwdin's method, and our own script averages over energy, so counts and shares are approximate.", "A shell's centre is the mean energy of the middle 80% of its filled states, over all its element's atoms, and its marks are the means around their 10% and 90% points. Its count includes its share of the bonds, so a formally empty shell has one too.", "What a shell has below the lowest energy that is counted, as in the 2s bands of N, O and F, is left out, so its count can be short.", "Energies are from the valence-band top, and states are counted down to −12 eV, or −17 for K 3p and Pb 6s. A shell may have gaps between its marks, so its centre is a mean and needn't be a level. Weight in a distant band can pull a mark far out, and the centre too.", "The shares of the highest filled and the lowest empty state are means over any states that are degenerate with them. Those within 0.3 eV can differ, since a flatter band nearby can outweigh that state.", "The rest of the states lies in shells that aren't named, such as most elements' outer s, or in no orbital, as between the atoms. Most metals' empty p shells aren't projected on, so their neighbours' counts and shares take in part of that weight.", "The empty d shell of Ca is projected on for the shares, and not for the counts.", "The d shell of Ca is wide enough to take in part of the neighbours' states, so its weight in the filled states can be too high.", "These states are calculated without spin–orbit coupling, which would split Pb 6p.", "The remaining notes are on the crystal's structure and ground state.", "Without spin–orbit coupling, the gap in r²SCAN of a halide of Tl or Pb is typically about 10% too narrow.", "With spin–orbit coupling a gap in r²SCAN is usually too narrow, so it needn't be nearer the real one than the gap without."], "structure": {"cell": {"a": 6.252, "b": 6.467, "c": 10.866, "beta": 124.96}, "sites": [["K", "4e", 0.2327, 0.053, 0.7501], ["Ca", "2a", 0, 0, 0], ["Pb", "2d", 0.5, 0, 0.5], ["F", "4e", 0.1297, 0.2164, 0.4385], ["F", "4e", 0.2299, 0.6953, 0.4437], ["F", "4e", 0.3476, 0.0474, 0.2384]], "relaxed_in": "r²SCAN", "starting_structure": "a calculated one from the Alexandria database"}, "values": {"filled_shells": {"K 3p": {"electrons_per_atom": 6.0, "centre_eV": -11.18, "lower_mark_eV": -11.2, "upper_mark_eV": -11.1}, "Pb 6s": {"electrons_per_atom": 1.9, "centre_eV": -4.4, "lower_mark_eV": -6.3, "upper_mark_eV": -0.1}, "Pb 6p": {"electrons_per_atom": 0.7, "centre_eV": -3.21, "lower_mark_eV": -3.7, "upper_mark_eV": -2.8}, "F 2p": {"electrons_per_atom": 5.8, "centre_eV": -2.39, "lower_mark_eV": -3.2, "upper_mark_eV": -1.8}}, "shares_within_0.3_eV_of_the_valence_band_top_percent": {"F 2p": 63, "Pb 6s": 31, "Ca 3d": 2, "the rest": 4}, "shares_within_0.3_eV_of_the_conduction_band_bottom_percent": {"Pb 6p": 60, "F 2p": 8, "Ca 3d": 2, "Pb 6s": 1, "the rest": 29}, "shares_of_the_highest_filled_state_percent": {"F 2p": 66, "Pb 6s": 31, "the rest": 3}, "shares_of_the_lowest_empty_state_percent": {"Pb 6p": 59, "F 2p": 7, "Ca 3d": 4, "the rest": 30}}, "ground_state": {"method": "r²SCAN", "program": "our DFT code", "energy_above_hull_meV_per_atom": 20, "magnetic_order": "none"}, "notes_on_the_results": {"notes": ["The highest energy at which K 3p holds most of the states is −11.06 eV, and the next band begins 4.70 eV above that."]}, "run_times": {"this_property": ["Our DFT code, r²SCAN single point with density of states, 2 runs (20 atoms, 48 k-points, 567-point k-mesh for the density of states): 23 to 38 s each on 16 vCPUs (AMD EPYC).", "Of these, the runs added for the analysis of the shells (methods run: r²SCAN) used 6.1 vCPU-minutes.", "Of these, the runs added for the analysis of the band edges (methods run: r²SCAN) used 10 vCPU-minutes.", "A calculation may also rest on runs that weren't added for it."]}}